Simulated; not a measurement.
{"series": "recombinative desorption, as the face changes (reaction: I* + H* → HI(g); crystal: Si; cover of the other sites: none; site's atoms: Ge and Ge)", "what_changes": "the face", "about": "These values are gathered from the members' own records, and the series may have further members that aren't given here. A pair of members is compared in the methods that have both. The methods disagree on it if two put it in opposite orders, each by more than any stated margin, and it's otherwise too close to tell if one is within that margin. Signs are counted likewise. A percentage is null where the mean size is within the margin. Agreement between methods doesn't show that they're right.", "quantities": [{"quantity": "the largest rise on the whole way from the reactants to the products, any desorption included, in eV", "methods_and_checks": ["Plane-wave PAW DFT on slabs in the DFT code, with no zero-point terms. A learned potential proposed the structures, r²SCAN+rVV10 converged them, and any other method is a single point on those. This sort of step missed our check against measurements. Against 6 measured barriers to the desorption of H₂ from Si, Ge and diamond, and of HCl and HBr from Ge, with zero-point terms added and the lowest of our mechanisms for each, r²SCAN+rVV10 was off by 0.33 eV on average (15% of their mean size), and too high in 4. On the same structures the error was 0.34 eV (15%) in HSE06-D3(BJ), 0.43 eV (19%) in rev-vdW-DF2, 0.49 eV (21%) in RPBE. Of 8 differences over 0.3 eV between those cases, r²SCAN+rVV10 had the right sign in 8, and was off by 0.63 eV (39%) on average. Most of the references rest on desorption peaks with an assumed prefactor, and are uncertain by about 15%. The largest misses, on diamond, are each for one mechanism. RPBE has no dispersion term, so can put a state that dispersion binds, as it does a large adsorbed molecule, far too high. The methods' agreement is therefore also counted without it."], "members": [{"member": "(001)-2×1, at the two atoms of one dimer (Ge–I and Ge–H)", "r²SCAN+rVV10": 2.31, "HSE06-D3(BJ)": 2.38, "rev-vdW-DF2": 1.98, "RPBE": 1.55}, {"member": "(111)-2×2 with adatoms, at an adatom and the nearest rest atom (Ge–I and Ge–H)", "note": "No saddle was found.", "r²SCAN+rVV10": 1.94, "HSE06-D3(BJ)": 2.08, "rev-vdW-DF2": 1.65, "RPBE": 1.44}], "agreement": {"margin": 0.03, "all methods but RPBE": {"on_each_member's_sign": {"agree": 2, "disagree": 0}, "on_each_pair's_order": {"agree": 1, "disagree": 0}}, "all methods": {"on_each_member's_sign": {"agree": 2, "disagree": 0}, "on_each_pair's_order": {"agree": 1, "disagree": 0}}, "HSE06-D3(BJ) against r²SCAN+rVV10": {"on_each_member's_sign": {"agree": 2, "disagree": 0}, "on_each_pair's_order": {"agree": 1, "disagree": 0}, "mean_difference": 0.105, "mean_absolute_difference_as_percent_of_the_mean_size": 4.9, "mean_absolute_difference_in_changes_between_members_as_percent_of_their_mean_size": 18.9}, "rev-vdW-DF2 against r²SCAN+rVV10": {"on_each_member's_sign": {"agree": 2, "disagree": 0}, "on_each_pair's_order": {"agree": 1, "disagree": 0}, "mean_difference": -0.31, "mean_absolute_difference_as_percent_of_the_mean_size": 14.6, "mean_absolute_difference_in_changes_between_members_as_percent_of_their_mean_size": 10.8}, "RPBE against r²SCAN+rVV10": {"on_each_member's_sign": {"agree": 2, "disagree": 0}, "on_each_pair's_order": {"agree": 1, "disagree": 0}, "mean_difference": -0.63, "mean_absolute_difference_as_percent_of_the_mean_size": 29.6, "mean_absolute_difference_in_changes_between_members_as_percent_of_their_mean_size": 70.3}}}, {"quantity": "the reaction energy, in eV", "methods_and_checks": ["Plane-wave PAW DFT on slabs in the DFT code, with no zero-point terms. A learned potential proposed the structures, r²SCAN+rVV10 converged them, and any other method is a single point on those. This sort of step missed our check against measurements. Against 6 measured barriers to the desorption of H₂ from Si, Ge and diamond, and of HCl and HBr from Ge, with zero-point terms added and the lowest of our mechanisms for each, r²SCAN+rVV10 was off by 0.33 eV on average (15% of their mean size), and too high in 4. On the same structures the error was 0.34 eV (15%) in HSE06-D3(BJ), 0.43 eV (19%) in rev-vdW-DF2, 0.49 eV (21%) in RPBE. Of 8 differences over 0.3 eV between those cases, r²SCAN+rVV10 had the right sign in 8, and was off by 0.63 eV (39%) on average. Most of the references rest on desorption peaks with an assumed prefactor, and are uncertain by about 15%. The largest misses, on diamond, are each for one mechanism. RPBE has no dispersion term, so can put a state that dispersion binds, as it does a large adsorbed molecule, far too high. The methods' agreement is therefore also counted without it."], "members": [{"member": "(001)-2×1, at the two atoms of one dimer (Ge–I and Ge–H)", "r²SCAN+rVV10": 2.31, "HSE06-D3(BJ)": 2.38, "rev-vdW-DF2": 1.98, "RPBE": 1.55}, {"member": "(111)-2×2 with adatoms, at an adatom and the nearest rest atom (Ge–I and Ge–H)", "r²SCAN+rVV10": 1.94, "HSE06-D3(BJ)": 2.08, "rev-vdW-DF2": 1.65, "RPBE": 1.44}], "agreement": {"margin": 0.03, "all methods but RPBE": {"on_each_member's_sign": {"agree": 2, "disagree": 0}, "on_each_pair's_order": {"agree": 1, "disagree": 0}}, "all methods": {"on_each_member's_sign": {"agree": 2, "disagree": 0}, "on_each_pair's_order": {"agree": 1, "disagree": 0}}, "HSE06-D3(BJ) against r²SCAN+rVV10": {"on_each_member's_sign": {"agree": 2, "disagree": 0}, "on_each_pair's_order": {"agree": 1, "disagree": 0}, "mean_difference": 0.105, "mean_absolute_difference_as_percent_of_the_mean_size": 4.9, "mean_absolute_difference_in_changes_between_members_as_percent_of_their_mean_size": 18.9}, "rev-vdW-DF2 against r²SCAN+rVV10": {"on_each_member's_sign": {"agree": 2, "disagree": 0}, "on_each_pair's_order": {"agree": 1, "disagree": 0}, "mean_difference": -0.31, "mean_absolute_difference_as_percent_of_the_mean_size": 14.6, "mean_absolute_difference_in_changes_between_members_as_percent_of_their_mean_size": 10.8}, "RPBE against r²SCAN+rVV10": {"on_each_member's_sign": {"agree": 2, "disagree": 0}, "on_each_pair's_order": {"agree": 1, "disagree": 0}, "mean_difference": -0.63, "mean_absolute_difference_as_percent_of_the_mean_size": 29.6, "mean_absolute_difference_in_changes_between_members_as_percent_of_their_mean_size": 70.3}}}]}